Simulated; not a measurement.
{"formula": "BaSrSi", "space_group": "Pnma", "property": "infrared spectrum", "method": {"name": "r²SCAN, from the harmonic vibrations at Γ and the Born charges", "program": "dft", "known_error": "In our tests of r²SCAN on 200 measured infrared and Raman lines of 41 crystals, half of the frequencies were within 1.6% and nine in ten within 7%, soft ones worst, but no intensity was compared with a measurement."}, "notes": ["By symmetry, the optical modes are 6Ag + 3B1g + 6B2g + 3B3g, seen in Raman spectra alone; 5B1u + 2B2u + 5B3u, seen in infrared spectra alone; and 3Au, seen in neither.", "Only a few kinds of bond are examined in naming a mode's motion, so it may also stretch others.", "The lines are at their harmonic, transverse frequencies. Stability away from Γ wasn't calculated. Intensities are areas, averaged over directions and for a mole of the formula as it's written. A relative one has the largest as 100, and is null where symmetry forbids the line. Brackets give the direction of the field that is absorbed. Only the main shares of the kinetic energy are given."], "caution": "Some of these results are doubtful; see the notes after them.", "values": {"infrared_active_lines": 12, "strongest_line_cm-1": null}, "structure": {"cell": {"a": 8.598, "b": 5.25, "c": 9.614}, "sites": [["Ba", "4c", 0.0259, 0.25, 0.1754], ["Sr", "4c", 0.1447, 0.25, 0.579], ["Si", "4c", 0.2671, 0.25, 0.8971]], "relaxed_in": "r²SCAN", "starting_structure": "a calculated one from the Alexandria database"}, "ground_state": {"method": "r²SCAN", "program": "dft", "energy_above_hull_meV_per_atom": 0, "magnetic_order": "none"}, "notes_on_the_results": {"notes": ["In r²SCAN the least direct gap is only 0.16 eV, under our limit of 0.3 eV, below which the response to a field may not be converged. So the spectrum's numbers are only as calculated, and none but the number of lines counts as a value.", "The second strongest line, at 163 cm⁻¹, is 96% as strong as the strongest, so a small error could make them change places.", "The Born charges, as means over directions and each element's atoms, are 2.58 for Ba, 1.72 for Sr and −4.30 for Si.", "The highest longitudinal wave lies at 234 cm⁻¹.", "The remaining notes are on the crystal's structure and ground state.", "Learned potentials relaxed some other structures of this formula and put them higher, and DFT didn't calculate them, so one may still be lower.", "In r²SCAN, a gap as narrow as this crystal's is often half the real one, or less."]}, "run_times": {"this_property": ["r²SCAN DFPT Γ-point phonons, permittivity and Born charges with their ground state (12 atoms, 90 k-points, 720-point k-mesh for the density and further k-points of its own for the field's response): 3.1 min on 16 vCPUs (AMD EPYC)."]}}